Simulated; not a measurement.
{"formula": "CaLaNi2In4", "space_group": "Amm2", "property": "relaxed structure and formation energy", "method": {"name": "r²SCAN", "program": "dft", "known_error": "On alloys and other crystals with few anions or none in our tests, it missed measured formation enthalpies by 0.05 eV per atom and volumes by 1.5% on average. Its competing phases and elements may have used any of our builds. Put on one zero, their energies agreed within 0.13 meV per atom in nine of ten, but about one magnetic run in fifty ended in another state."}, "notes": ["A learned potential took the relaxation's first steps, and DFT finished it. No distortion of lower symmetry was looked for, except any that an order of spins or orbitals brings, so the crystal may be unstable against one.", "The hull is built from a list of measured and predicted phases of these elements, in the same method. Most of those were relaxed by a learned potential and then loosely by DFT, which in a few left the potential's cell as it was.", "In our tests the cohesive energies of 22 transition metals missed by 0.4 eV per atom on average, and a compound carries its elements' errors in proportion.", "The states at the Fermi level are averaged over about 0.1 eV.", "A label such as Ni1 counts that element's sites, in the structure's order.", "Our list of phases has no other structure of this formula, so none was compared."], "values": {"formation_energy_eV_per_atom": -0.484, "energy_above_hull_meV_per_atom": 19, "cohesive_energy_eV_per_atom": 3.6, "band_gap_eV": 0.0, "states_at_fermi_level_per_eV_per_atom": 0.52, "unenhanced_sommerfeld_coefficient_mJ_per_K2_per_mol_of_atoms": 1.23, "density_g_per_cm3": 7.14, "volume_Å3_per_atom": 21.96, "magnetic_order": "none", "dimensions_of_bonding": 3, "is_polar": true, "nearest_neighbours_Å": {"Ni–In": 2.65, "Ca–Ni": 2.92, "La–Ni": 2.92}, "neighbours": {"Ca": "3 Ni (1 at 2.92 and 2 at 3.23 Å) and 10 In (4 at 3.28, 2 at 3.37 and 4 at 3.48 Å)", "La": "3 Ni (1 at 2.92 and 2 at 3.24 Å) and 10 In (4 at 3.34, 2 at 3.42 and 4 at 3.49 Å)", "Ni1": "6 In (2 at 2.65 and 4 at 2.72 Å) and 3 Ca (1 at 2.92 and 2 at 3.23 Å)", "Ni2": "6 In (2 at 2.70 and 4 at 2.76 Å) and 3 La (1 at 2.92 and 2 at 3.24 Å)", "In1": "3 Ni (1 at 2.70 and 2 at 2.72 Å), 4 In (1 at 2.93, 2 at 3.12 and 1 at 3.32 Å), 2 La at 3.34 Å and 3 Ca (1 at 3.37 and 2 at 3.48 Å)", "In2": "3 Ni (1 at 2.65 and 2 at 2.76 Å), 4 In (1 at 3.07, 2 at 3.12 and 1 at 3.32 Å), 2 Ca at 3.28 Å and 3 La (1 at 3.42 and 2 at 3.49 Å)"}, "shortest_distances_of_other_pairs_Å": {"Ca–La": 3.99}, "lowest_mixture_of_other_formulas": [{"formula": "LaNi2In2", "space_group": "C2/m", "share_of_atoms": 0.625, "formation_energy_eV_per_atom": -0.449, "structure_is_from": "Alexandria"}, {"formula": "CaIn2", "space_group": "P6_3/mmc", "share_of_atoms": 0.375, "formation_energy_eV_per_atom": -0.594, "structure_is_from": "the Materials Project"}], "energy_above_that_mixture_meV_per_atom": 19}, "structure": {"cell": {"a": 7.556, "b": 4.39, "c": 10.594}, "sites": [["Ca", "2a", 0, 0, 0], ["La", "2b", 0.5, 0, 0.1203], ["Ni", "2a", 0, 0, 0.2761], ["Ni", "2b", 0.5, 0, 0.8451], ["In", "4c", 0.1939, 0, 0.7135], ["In", "4c", 0.2965, 0, 0.4091]], "relaxed_in": "r²SCAN", "before_relaxation": {"source": "a calculated one from the Open Quantum Materials Database", "space_group": "Amm2", "cell": {"a": 7.656, "b": 4.434, "c": 10.513}, "sites": [["Ca", "2a", 0, 0, 0], ["La", "2b", 0.5, 0, 0.1257], ["Ni", "2a", 0, 0, 0.2779], ["Ni", "2b", 0.5, 0, 0.8492], ["In", "4c", 0.1946, 0, 0.7133], ["In", "4c", 0.2961, 0, 0.4151]]}}, "notes_on_the_results": {"notes": ["The formation energy is relative to fcc Ca, double hcp La, ferromagnetic fcc Ni and tetragonal In.", "No lower state came from starting with parallel spins."]}, "run_times": {"relaxation_and_ground_state": ["The learned potential PET-OMat, first guess at the structure, which DFT may not use (8 atoms): 11 s on 4 vCPUs (AMD EPYC).", "r²SCAN single point, 5 runs (8 atoms): from 16 s (240 k-points, light settings) to 35 s (540 k-points) on 4 vCPUs (AMD EPYC), summing to 2.1 min.", "r²SCAN relaxation (8 atoms, 240 k-points, 7 steps): 17 s on 16 vCPUs (AMD EPYC).", "r²SCAN single point with band energies (8 atoms, 240 k-points, bands at 244 k-points): 20 s on 16 vCPUs (AMD EPYC).", "Together these used 19 vCPU-minutes."]}}